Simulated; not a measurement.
{"formula": "ScZr2Te4", "space_group": "C2/m", "property": "optical response and colour of a metal", "method": {"name": "r²SCAN+rVV10", "program": "dft", "known_error": "In our tests on 21 metals, its reflectance near 633 nm missed the measured one by 4 percentage points in the median, but by 19 to 28 in copper, TiN and AuAl₂, and in an earlier test by 38 in VN."}, "notes": ["The spectrum is that of independent particles, without local fields or spin–orbit coupling. The free electrons' damping isn't calculated, but taken as 0.1 eV. The transitions between bands are smeared by 0.1 eV, and their lifetimes, which would smooth peaks and dips, are left out.", "A reflectance is a flat surface's at normal incidence, and the colour is that of its mirror reflection in daylight. They and ε are means over polarisations. The film is free-standing and has that mean ε, and the sunlight is AM1.5G. The sphere is far smaller than the wavelength, and a value for a range is a mean over photon energy. The dip is the lowest clear local minimum from 390 to 750 nm, and its place is only rough.", "The lowest plasmon is taken as the first energy at which ε₁ rises through zero with an ε₂ under 2, or under 5 if that zero is sharp. The strongest peak of energy loss can lie far higher. Over 8 eV ε₁ often grazes zero, so the plasmon can be many eV wide, and another zero could have counted. Its energy hasn't been tested against measurement."], "values": {"unscreened_plasma_energy_of_free_electrons_eV": 2.35, "least_unscreened_plasma_energy_over_polarisations_eV": 1.48, "polarisation_of_plasmon_and_onset": "in the direction in which the crystal conducts best", "lowest_plasmon_eV": 17.16, "interband_onset_eV": null, "reflectance_percent": {"450 nm": 33, "550 nm": 34, "633 nm": 31, "650 nm": 30}, "permittivity_at_633_nm": {"ε1": 7.8, "ε2": 7.2}, "dip_in_reflectance": {"wavelength_nm": 680, "reflectance_percent": 29}, "interband_ε2": {"0.5 eV": 24, "0.75 eV": 12, "1 eV": 12, "1.25 eV": 12, "1.5 eV": 11, "2 eV": 7.5, "3 eV": 8.5, "5 eV": 9.7}, "colour_CIELAB": {"L*": 64, "a*": -1, "b*": 0, "C*": 1}, "sunlight_absorbed_by_an_opaque_piece_percent": 62, "daylight_through_a_10_nm_film_percent": 45, "width_of_hyperbolic_range_eV": 0.0, "absorption_of_a_small_sphere_in_water_um2_per_um3": {"400 to 700 nm": 12, "700 to 1350 nm": 8.3}, "mean_interband_ε2_from_800_to_2500_nm": 13}, "structure": {"cell": {"a": 15.287, "b": 3.963, "c": 7.134, "beta": 117.06}, "sites": [["Sc", "2a", 0, 0, 0], ["Zr", "4i", 0.2509, 0, 0.2951], ["Te", "4i", 0.1074, 0, 0.4509], ["Te", "4i", 0.3669, 0, 0.0363]], "relaxed_in": "r²SCAN+rVV10", "starting_structure": "a calculated one from the Alexandria database"}, "ground_state": {"method": "r²SCAN+rVV10", "program": "dft", "energy_above_hull_meV_per_atom": 6, "magnetic_order": "none"}, "notes_on_the_results": {"notes": ["The free electrons' plasma energy is 2.35 eV (2.9 along b, 2.5 at 42° from c and 1.5 at 15° from a). The plasmon is given for light polarised in the direction in which the crystal conducts best. That polarisation's ε₁ first rises through zero at 0.95 eV, but with an ε₂ of 13 that is too damped to count as a plasmon. The lowest zero that is sharp, or has little loss, is the plasmon at 17.16 eV.", "Up to 8 eV, the mean ε₂ of the transitions between bands has a local peak of 10 at 5.4 eV. For light polarised in the direction in which the crystal conducts best, the ε₂ of the transitions between bands is already over 1 at 0.3 eV, the lowest energy that is looked at, so no onset is given. A clear window, in which it stays under 1 just above the plasmon, is looked for only where the plasmon lies under 5 eV.", "At 633 nm, by axis, ε is 5.7 + 6.6i along b, 6.3 + 5.5i at 43° from a and 12 + 9.4i at 16° from c. Depending on the polarisation, the reflectance runs from 27 to 37%, a contrast of 10 points.", "Between 0.5 and 5 eV, a small sphere of it in water absorbs with its most prominent peak at 1.68 eV, where its cross-section for each volume is 13 μm² per μm³ and ε is 0.82 + 7.1i for the polarisation that absorbs most. By 5 eV that cross-section has risen further, to 38. The sphere's plasmon needs ε₁ near −3.5 and a small ε₂.", "From 0.3 eV, the lowest energy that is looked at, to 0.95 eV, ε₁ is negative for one polarisation and positive for another, and that is the widest of several such stretches. But to count as hyperbolic it has to be larger in size than ε₂ in both, and no such range is 0.05 eV wide. Within that stretch it comes nearest at 0.80 eV, where ε is −8.6 + 16i along b and 11 + 6.0i at 27° from a."]}, "run_times": {"this_property": ["r²SCAN+rVV10 single point with independent-particle optics (7 atoms, 384 k-points, 68 empty bands): 17 min on 16 vCPUs (AMD EPYC)."]}}